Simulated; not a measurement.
{"formula": "KSn(C2O4)F", "space_group": "P2_1/c", "property": "one free layer's structure and bands, and the energy to peel it off the crystal", "method": {"name": "r²SCAN+rVV10, with HSE06 for the gap that is marked so", "program": "dft", "known_error": "In our tests its exfoliation energies lay within the wide scatter of measurements for three crystals and 35% under the one measurement for a fourth, the gaps of 11 monolayers were on average a fifth narrower than tunnelling spectra give on a substrate (which itself narrows them), and the ionisation energies of three dichalcogenides were within 0.15 eV of the usual values on a substrate, so that with the narrow gaps their affinities came out 0.4 to 0.6 eV too large, while wide-gap BN's ionisation energy was 1.5 eV too small. Those tests were all without HSE06."}, "notes": ["The layer's other figures leave out spin–orbit coupling.", "The shortest contact between the crystal's layers is O–O.", "The layer was relaxed with about 14 Å of vacuum between its images, keeping its symmetry, and wasn't tested for distortions or unstable vibrations. Its cell is converged to about 0.3% by its stress, with any steps made between relaxations in fixed cells.", "The space group and the ground state are the bulk crystal's, as are the sizes of the errors in the later notes, though their warnings about the method hold for the layer too.", "The remaining notes are on the crystal's structure and ground state.", "The gap in r²SCAN+rVV10 is typically 20 to 30% too narrow, by our tests."], "caution": "Some of these results are doubtful; see the notes after them.", "values": {"exfoliation_energy_meV_per_Å2": 19.5, "exfoliation_energy_meV_per_atom": 39, "layer_band_gap_eV": 3.3, "layer_gap_is_direct": true, "layer_valence_top_at": "Γ", "layer_conduction_bottom_at": "Γ", "layer_band_gap_hse06_eV": 4.29, "layer_band_gap_with_spin_orbit_eV": 3.29, "layer_ionisation_energy_eV": 5.89, "layer_electron_affinity_eV": 2.6, "layer_magnetic_order": "none", "layer_thickness_between_outermost_nuclei_Å": 5.47, "layer_strain_when_freed_percent": 0.0, "layer_spacing_in_the_crystal_Å": 7.12, "shortest_contact_between_layers_Å": 3.05}, "structure": {"free_layer": {"layer_group_in_its_standard_setting": "p2_1/b11", "cell": {"a": 7.6, "b": 9.52, "gamma": 90.0}, "columns": ["element", "x", "y", "height_Å"], "atoms": [["K", 0.3655, 0.1802, -0.757], ["K", 0.8655, 0.3198, -0.757], ["K", 0.1345, 0.6802, 0.757], ["K", 0.6345, 0.8198, 0.757], ["Sn", 0.3477, 0.8164, -2.734], ["Sn", 0.8477, 0.6836, -2.734], ["Sn", 0.1523, 0.3164, 2.734], ["Sn", 0.6523, 0.1836, 2.734], ["C", 0.258, 0.5068, -2.095], ["C", 0.758, 0.9932, -2.095], ["C", 0.4612, 0.5143, -1.932], ["C", 0.9612, 0.9857, -1.932], ["C", 0.0388, 0.0143, 1.932], ["C", 0.5388, 0.4857, 1.932], ["C", 0.242, 0.0068, 2.095], ["C", 0.742, 0.4932, 2.095], ["O", 0.1842, 0.628, -2.252], ["O", 0.6842, 0.872, -2.252], ["O", 0.0277, 0.8652, -2.23], ["O", 0.5277, 0.6348, -2.23], ["O", 0.1814, 0.3941, -2.053], ["O", 0.6814, 0.1059, -2.053], ["O", 0.0442, 0.0883, -1.549], ["O", 0.5442, 0.4117, -1.549], ["O", 0.4558, 0.5883, 1.549], ["O", 0.9558, 0.9117, 1.549], ["O", 0.3186, 0.8941, 2.053], ["O", 0.8186, 0.6059, 2.053], ["O", 0.4723, 0.3652, 2.23], ["O", 0.9723, 0.1348, 2.23], ["O", 0.3158, 0.128, 2.252], ["O", 0.8158, 0.372, 2.252], ["F", 0.3543, 0.8632, -0.773], ["F", 0.8543, 0.6368, -0.773], ["F", 0.1457, 0.3632, 0.773], ["F", 0.6457, 0.1368, 0.773]], "relaxed_in": "r²SCAN+rVV10"}, "bulk_crystal": {"cell": {"a": 7.683, "b": 9.52, "c": 7.6, "beta": 112.05}, "sites": [["K", "4e", 0.1159, 0.3218, 0.416], ["Sn", "4e", 0.3512, 0.6839, 0.4534], ["C", "4e", 0.256, 0.517, 0.0513], ["C", "4e", 0.2929, 0.502, 0.8649], ["O", "4e", 0.2307, 0.0873, 0.6334], ["O", "4e", 0.2572, 0.6448, 0.1071], ["O", "4e", 0.3248, 0.1139, 0.3125], ["O", "4e", 0.2877, 0.6188, 0.7782], ["F", "4e", 0.0764, 0.627, 0.3664]], "relaxed_in": "r²SCAN+rVV10", "starting_structure": "a measured one from the Crystallography Open Database"}}, "ground_state": {"method": "r²SCAN+rVV10", "program": "dft", "energy_above_hull_meV_per_atom": 126, "magnetic_order": "none"}, "notes_on_the_results": {"notes": ["Where the edges lie is less sure than the gap, since other valleys may come close.", "In HSE06, by the DFT code, at the same positions and without spin–orbit coupling, the layer's gap is 4.29 eV, direct or nearly so. The crystal's gap in HSE06 is 3.69 eV.", "In the DFT code's r²SCAN+rVV10, the layer's gap is 3.29 eV with spin–orbit coupling and 3.30 eV without."]}, "run_times": {"this_property": ["r²SCAN+rVV10 single point, 13 runs (36 atoms): from 9 s (36 k-points) to 13 s (9 k-points, cell with vacuum) on 16 vCPUs (AMD EPYC), summing to 2.6 min.", "r²SCAN+rVV10 relaxation in a fixed cell, 3 runs (36 atoms, 9 k-points, cell with vacuum): from 21 s (6 steps) to 30 s (10 steps) on 16 vCPUs (AMD EPYC), summing to 81 s.", "r²SCAN+rVV10 single point with band energies, 4 runs (36 atoms, cell with vacuum): from 20 s (8 k-points, bands at 10 k-points) to 32 s (8 k-points, bands at 28 k-points) on 16 vCPUs (AMD EPYC), summing to 1.7 min.", "HSE06 single point (36 atoms, 4 k-points, cell with vacuum): 27 s on 32 vCPUs (AMD EPYC).", "HSE06 single point with band energies (36 atoms, 20 k-points, bands at 3 k-points): 36 s on 16 vCPUs (AMD EPYC).", "r²SCAN+rVV10+SOC single point with band energies (36 atoms, 6 k-points, bands at 11 k-points, cell with vacuum): 48 s on 16 vCPUs (AMD EPYC).", "Together these used 2.1 vCPU-hours."]}}